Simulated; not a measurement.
{"formula": "BaSnBi", "space_group": "Immm", "property": "Bader charges", "method": {"name": "r²SCAN+rVV10, with Bader's analysis of the density", "program": "our DFT code", "known_error": "In our tests on over 100 crystals, our DFT code's and VASP's mean charges of an element differed by 0.01 e in the median, and by about 0.3 e at most, in perchlorates, where our DFT code's match a calculation with all the electrons."}, "notes": ["A Bader charge is not an oxidation state: in a salt it's usually smaller, and in an alloy it also counts how the atoms share the space.", "Our own script averages the atoms' charges, and gives any maximum of the density on a bond between two like atoms of a non-metal or metalloid to those atoms.", "Electrons between the atoms, as in an electride, count as an atom's unless the density has a maximum there.", "The values leave out spin–orbit coupling."], "values": {"mean_charges_e": {"Ba": 1.28, "Sn": -0.59, "Bi": -0.69}, "mean_basin_volumes_Å3": {"Ba": 31.1, "Sn": 39.3, "Bi": 42.9}}, "structure": {"cell": {"a": 5.26, "b": 9.016, "c": 9.546}, "sites": [["Ba", "4i", 0, 0, 0.2461], ["Sn", "4g", 0, 0.3415, 0], ["Bi", "4h", 0, 0.3249, 0.5]], "relaxed_in": "r²SCAN+rVV10", "starting_structure": "a calculated one from the Alexandria database"}, "ground_state": {"method": "r²SCAN+rVV10", "program": "our DFT code", "energy_above_hull_meV_per_atom": 83, "magnetic_order": "none"}, "run_times": {"this_property": ["Our DFT code, r²SCAN+rVV10 single point with Bader charges (6 atoms, 500 k-points): 46 s on 4 vCPUs (Intel Xeon)."]}}